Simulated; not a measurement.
{"step": "CCCC* → CCC* + C*", "face": "NiSi(111)", "about": "Part of a survey of atoms and small clusters of C, B, Si and P, some with N or O, which a precursor or co-reactant might leave in the thermal atomic layer deposition of NiSi on itself. The slab was cut from the crystal at rev-vdW-DF2's lattice (a = 5.156, b = 3.364, c = 5.600 Å), and is 8.2 Å thick, with its lowest 57% of atoms held and Ni and Si outermost. In rev-vdW-DF2 it had the lowest surface energy, by only 1 to 3%, of 39 endings of 9 low-index faces that aren't polar, each in its smallest cell, at chemical potentials midway between those of the film's equilibria with its two neighbouring solids. In rev-vdW-DF2's tests of this slab with Cl, CO and an adatom, a finer k-mesh than the energies' moved an energy of adsorption by up to 0.01 eV (0.8%), a wider cell (where the site was the same) by 0.009 eV (0.7%), and more held layers by 0.03 eV (2.3%), where the percentages are of those energies' mean size.", "method": "Plane-wave PAW DFT in our DFT code. rev-vdW-DF2 made the structures and vibrations, from starts that learned potentials proposed, and r²SCAN+rVV10, optB88-vdW and RPBE are single points on those structures. optB88-vdW is close kin to rev-vdW-DF2, so their agreement shows little, and RPBE has no dispersion, so it binds large fragments too weakly. A star marks what is adsorbed. Each fragment is alone in its cell on a clean face, where a film that grows is crowded and rough. Energies are electronic, with no zero-point energy unless they say so. The slab is Ni42Si48, with its lowest 51 atoms held, in a cell of 1.16 nm² by 22.5 Å, with a dipole correction. Its k-mesh is 2×2 shifted for structures and 3×3 shifted for energies, which are extrapolated from a Gaussian smearing of 0.2 eV. Each energy had a search for lower electronic states. rev-vdW-DF2's also tested for a magnet, and the other methods have spin only where it found one. Wavenumbers are with the slab held still, so by the reduced mass the stretch of a bond to one of its atoms is too low, by up to about half where that atom is much the lighter. Reactants and products are each at their lowest found, and apart, from runs that aren't among those timed here. Atoms count as bonded within 1.22 times the sum of their covalent radii plus 0.1 Å, and hollows of different stacking aren't told apart.", "search": "The learned potential PET-MAD began 18 scans and 40 guesses with the bonds half made, and refined the lowest, which it also tried at 24 other places. Another learned potential climbed from 32 copies of the lowest tops. A second search began from a low pose of CCCC* that DFT had relaxed, and DFT also tried pulling that apart. DFT tried 3 of the lowest paths, and a lower one may exist. Moves between sites and conformers are taken to be faster than the step. One calculator jumped between all these structures, which is the likely cause of any warning on its trajectory's energy.", "known_errors": ["Against 15 barriers of small molecules on Ru, Rh, Ir and NiAl, derived from measurements (three are those of functionals that match molecular beams, one of them RPBE), the mean absolute error was 0.41 eV (46% of the mean size) in rev-vdW-DF2, 0.50 (55%) in r²SCAN+rVV10, 0.35 (39%) in optB88-vdW and 0.16 (18%) in RPBE. On average rev-vdW-DF2 put the 7 from the gas 0.56 eV (77%) too low, the 5 splittings on the surface 0.29 eV (31%) too low and the 3 recombinations 0.28 eV (22%) too high. In rev-vdW-DF2, 29 differences between them of over 0.2 eV (0.87 on average) were 58% off, and 86% had the right sign. So rev-vdW-DF2 missed our pass mark (0.2 eV and 25%, with differences under 50% off and 85% right in sign). RPBE met it. Trends between faces are barely tested. No measured case had a halogen, a precursor or a large ligand, or was on Mo or a silicide.", "No measured case had B, Si, P, a bare cluster or a C–C scission, and the error in an energy of formation grows with each atom.", "A random 162 steps were searched again on PET-MAD alone, about three times as hard and from another seed. In rev-vdW-DF2 its top was over 0.1 eV lower (about 14% of a typical barrier) in 24, and that much higher in 11. Only 10 of the lower ones were converged saddles that lead to the products, and those were at most 0.5 eV lower.", "As a test of the program alone, VASP made r²SCAN+rVV10 single points on the same structures for 1099 steps of smaller fragments without spin. Its barriers differed from our DFT code's by a mean 0.004 eV (0.6% of their mean size), and by at most 0.03."], "outcome": "The top is a saddle that was converged on DFT's forces, with a negative curvature along its mode. DFT relaxations from its two sides gave the structures before and after it. Those could stop at 0.05 eV/Å, so either may be a shelf and no true minimum.", "top_above_the_reactants_eV": {"rev-vdW-DF2": 1.63, "r²SCAN+rVV10": 1.61, "optB88-vdW": 1.64, "RPBE": 1.77, "range": "0.16 eV, 10% of their mean size (0.03 eV without RPBE)"}, "reaction_energy_eV": {"rev-vdW-DF2": -0.06, "r²SCAN+rVV10": -0.32, "optB88-vdW": -0.04, "RPBE": 0.0, "range": "0.32 eV, 305% of their mean size (0.28 eV without RPBE)", "signs": "too near zero to tell"}, "rates": {"about": "By transition-state theory, at kT/h over the highest in free energy of the top and the two sides, with no tunnelling, diffusion or count of equivalent paths. Where two fragments meet, a constant is per site, and is to be multiplied by both coverages. The adsorbate's atoms vibrate harmonically on a rigid slab, with imaginary modes and those under 50 cm⁻¹ raised to that, which understates the entropy of what is loosely bound.", "°C": [200, 300, 400], "forward": {"rev-vdW-DF2_zero_point_change_to_the_top_eV": -0.06, "rev-vdW-DF2_prefactor_over_the_top_at_300_°C_per_s": "7.0e+12", "log10_rate_constant_per_s": {"rev-vdW-DF2": [-4.0, -1.0, 1.1], "r²SCAN+rVV10": [-3.8, -0.8, 1.2], "optB88-vdW": [-4.1, -1.1, 1.0], "RPBE": [-5.5, -2.2, 0.1], "range": [1.7, 1.4, 1.1], "range_without_RPBE": [0.3, 0.3, 0.2]}}, "backward": {"rev-vdW-DF2_zero_point_change_to_the_top_eV": -0.04, "rev-vdW-DF2_prefactor_over_the_top_at_300_°C_per_s": "7.3e+12", "log10_rate_constant_per_s": {"rev-vdW-DF2": [-4.8, -1.7, 0.5], "r²SCAN+rVV10": [-7.4, -3.9, -1.3], "optB88-vdW": [-4.7, -1.6, 0.6], "RPBE": [-5.7, -2.4, -0.1], "range": [2.7, 2.3, 1.9], "range_without_RPBE": [2.7, 2.3, 1.9]}}}, "in_rev-vdW-DF2": {"apart": {"CCCC*": "C to 1 Ni and 2 Si; C to 1 Ni and 1 Si (×2); C to 1 Si", "C*": "C to 1 Ni and 3 Si", "CCC*": "C to 1 Ni and 2 Si; C to 1 Ni and 1 Si (×2)"}, "along_the_path": {"before": {"eV_against_the_top_on_the_structures_mesh": -0.96, "parting_C3–C4_Å": 1.41, "bonded": "C to 1 Ni and 2 Si; C to 1 Ni and 1 Si (×2); C to 3 Ni and 1 Si"}, "top": {"eV_against_the_top_on_the_structures_mesh": 0.0, "parting_C3–C4_Å": 2.2, "bonded": "C to 1 Ni and 2 Si; C to 1 Ni and 1 Si (×2); C to 3 Ni and 2 Si"}, "after": {"eV_against_the_top_on_the_structures_mesh": -0.02, "parting_C3–C4_Å": 2.46, "bonded": "C to 1 Ni and 2 Si; C to 1 Si; C to 1 Ni and 1 Si; C to 3 Ni and 2 Si"}}, "at_the_top": {"bonds_to_the_slab_Å": {"C1–Si(s)": [1.85, 1.86], "C1–Ni(s)": [2.11], "C2–Si(s)": [1.93], "C2–Ni(s)": [2.33], "C3–Si(s)": [1.83], "C3–Ni(s)": [1.99], "C4–Ni(s)": [1.89, 1.92, 1.94], "C4–Si(s)": [1.94, 2.04]}, "own_bonds_Å": {"C1–C2": 1.43, "C2–C3": 1.44}, "bader_charge_e": -4.29, "bader_charges_e": {"C1": -1.47, "C2": -0.63, "C3": -0.88, "C4": -1.31}, "work_function_eV": {"clean": 4.92, "with_it": 4.87}, "d_band_centre_of_the_bonded_atoms_when_clean_eV": -2.09, "largest_move_of_a_slab_atom_Å": 0.83, "wavenumbers_cm-1": "212 340 401 465 487 534 572 629 666 824 1047 1204", "structure_Å": "C1 0.00 0.00 0.24; C2 -0.15 -1.37 0.60; C3 -1.47 -1.95 0.73; C4 -2.62 -2.73 -0.98; Ni(s) 0.66 -0.91 -1.54; Si(s) -1.56 0.52 -0.63; Si(s) 1.63 0.78 -0.21; Si(s) 1.43 -2.37 0.13; Si(s) -1.83 -3.73 0.48; Ni(s) -3.14 -1.17 -0.01; Ni(s) -2.25 -3.46 -2.69; Si(s) -2.98 -1.24 -2.33; Ni(s) -3.88 -4.09 -0.43"}}, "doubts": ["Some of these results are doubtful; see the notes after them."], "notes_on_the_results": {"doubts": ["C* moves distant atoms of the slab by up to 0.46 Å, so its energy may include a change of the face itself.", "On a rigid slab the saddle has no imaginary mode, so its lowest one is left out of the rates.", "The top moves an atom of the slab by 0.83 Å, so it doesn't simply lie on the face as that was cut."]}, "run_times": ["a search for a fragment's poses with the learned potential PET-MAD (94 atoms): 368 s on 16 vCPUs (AMD EPYC).", "a search for a step's saddles with the learned potential PET-MAD, 2 runs (94 atoms): 699 to 1,912 s each on 16 vCPUs (AMD EPYC, Intel Xeon).", "rev-vdW-DF2 search for a saddle and its ends in our DFT code, with the learned potential PET-MAD choosing the steps, 4 runs (94 atoms): 488 to 1,824 s each on 16 vCPUs (AMD EPYC, Intel Xeon).", "rev-vdW-DF2 relaxation of a slab in our DFT code (90 atoms): 40 s on 16 vCPUs (AMD EPYC).", "rev-vdW-DF2 single point on a slab in our DFT code, with a search for lower electronic states, 3 runs (90 to 94 atoms): 17 to 365 s each on 16 vCPUs (AMD EPYC).", "r²SCAN+rVV10 single point on a slab in our DFT code, with a search for lower electronic states, 2 runs (90 to 94 atoms): 106 to 470 s each on 16 vCPUs (AMD EPYC, Intel Xeon).", "optB88-vdW single point on a slab in our DFT code, with a search for lower electronic states, 2 runs (90 to 94 atoms): 37 to 65 s each on 16 vCPUs (AMD EPYC).", "RPBE single point on a slab in our DFT code, with a search for lower electronic states, 2 runs (90 to 94 atoms): 27 to 37 s each on 16 vCPUs (AMD EPYC).", "searches for saddles and their ends with a learned potential, and not DFT (94 atoms): 7 s on one shared H100.", "rev-vdW-DF2 force constants of an adsorbate by finite differences in our DFT code (94 atoms): 312 s on 16 vCPUs (AMD EPYC)."]}